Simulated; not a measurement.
{"formula": "La4NS3Cl3", "space_group": "P6_3mc", "property": "Bader charges", "method": {"name": "r²SCAN, with Bader's analysis of the density", "program": "our DFT code", "known_error": "In our tests on over 100 crystals, our DFT code's and VASP's mean charges of an element differed by 0.01 e in the median, and by about 0.3 e at most, in perchlorates, where our DFT code's match a calculation with all the electrons."}, "notes": ["A Bader charge is not an oxidation state: in a salt it's usually smaller, and in an alloy it also counts how the atoms share the space.", "Our own script averages the atoms' charges, and gives any maximum of the density on a bond between two like atoms of a non-metal or metalloid to those atoms.", "The remaining notes are on the crystal's structure and ground state.", "The gap in r²SCAN is typically 20 to 30% too narrow, by our tests."], "structure": {"cell": {"a": 9.456, "c": 7.032}, "sites": [["La", "2b", "1/3", "2/3", 0], ["La", "6c", 0.2011, 0.7989, 0.4583], ["N", "2b", "1/3", "2/3", 0.3443], ["S", "6c", 0.4685, 0.5315, 0.7392], ["Cl", "6c", 0.1312, 0.8688, 0.0673]], "relaxed_in": "r²SCAN", "starting_structure": "a calculated one from the Materials Project"}, "values": {"mean_charges_e": {"La": 1.97, "N": -1.67, "S": -1.29, "Cl": -0.79}, "mean_basin_volumes_Å3": {"La": 20.7, "N": 14.5, "S": 28.1, "Cl": 29.9}}, "ground_state": {"method": "r²SCAN", "program": "our DFT code", "energy_above_hull_meV_per_atom": 0, "magnetic_order": "none"}, "run_times": {"this_property": ["Our DFT code, r²SCAN single point with Bader charges (22 atoms, 96 k-points): 49 s on 4 vCPUs (AMD EPYC)."]}}